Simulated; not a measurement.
{"formula": "Rb3ZnBr5", "space_group": "Pnma", "property": "band gap under pressure", "method": {"name": "r²SCAN+rVV10, from cells of slightly less and more volume with the shape and atoms relaxed, at 0 K", "program": "dft", "known_error": "In our tests of r²SCAN on nine mostly stiff crystals without moments, the gap's dE/d ln V was on average 1.0 eV from the measured one and its dE/dP 7 meV per GPa, though a soft crystal's error per GPa can be many times that."}, "notes": ["The remaining notes are on the crystal's structure and ground state.", "The gap of a halide in r²SCAN+rVV10 is typically 25 to 35% too narrow, by our tests."], "values": {"gap_slope_with_pressure_meV_per_GPa": 67.0, "gap_slope_with_log_volume_eV": -1.06, "least_direct_gap_slope_with_log_volume_eV": -1.06, "hydrostatic_bulk_modulus_GPa": 15.7}, "structure": {"cell": {"a": 8.946, "b": 10.442, "c": 13.182}, "sites": [["Rb", "4c", 0.0844, 0.25, 0.0473], ["Rb", "8d", 0.0825, 0.0168, 0.3281], ["Zn", "4c", 0.1898, 0.25, 0.607], ["Br", "4c", 0.1339, 0.25, 0.7849], ["Br", "4c", 0.3299, 0.25, 0.2658], ["Br", "4c", 0.4614, 0.25, 0.9904], ["Br", "8d", 0.1874, 0.5547, 0.0632]], "relaxed_in": "r²SCAN+rVV10", "starting_structure": "a calculated one from the Materials Project"}, "ground_state": {"method": "r²SCAN+rVV10", "program": "dft", "energy_above_hull_meV_per_atom": 0, "band_gap_eV": 4.3, "magnetic_order": "none"}, "notes_on_the_results": {"notes": ["With 2% less and more volume (steps of 0.02 in ln V), and the shape and atoms relaxed, the pressure changes by +0.33 and −0.30 GPa, which is a bulk modulus of 15.7 GPa. Each 1% of volume changes a by 0.35%, b by 0.20% and c by 0.46%.", "The r²SCAN+rVV10 gap changes by +21 meV when squeezed and by −21 meV when stretched, so dE/d ln V is −1.06 eV and dE/dP is 67.0 meV per GPa.", "The gap stays direct, so the least direct gap has nearly the same slope."]}, "run_times": {"this_property": ["r²SCAN+rVV10 relaxation in a fixed cell, 6 runs (36 atoms, 36 k-points): from 13 s (1 step) to 2.0 min (4 steps) on 16 vCPUs, summing to 6.0 min.", "r²SCAN+rVV10 single point with band energies, 3 runs (36 atoms, 8 k-points, bands at 20 k-points): 33 to 55 s each on 16 vCPUs (Intel Xeon), summing to 2.2 min.", "Together these used 2.2 vCPU-hours."]}}